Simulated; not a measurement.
{"material": "amorphous Ge₅₀Ga₂₀S₃₀", "nominal_atomic_percent": {"Ga": 20.0, "Ge": 50.0, "S": 30.0}, "how_its_cells_were_made": "A learned potential (a NEP) cooled 6 melts of about 100 atoms (starting temperature 1200 K) at 0.7 K/ps, under 0.3 GPa, and another, PET-MAD, annealed them. VASP, in r²SCAN+rVV10 without spin, then relaxed each glass's atoms and volume at 0 K. The melts were cooled under a load, which was chosen to bring six trial glasses near their measured densities. So fast a quench leaves more disorder than a real glass has, and the composition may really crystallise or unmix.", "cell": "Number 5 of 6. One cell's values scatter about the glass's.", "atoms_in_the_cell": {"Ga": 20, "Ge": 50, "S": 30}, "structure": {"method": "A learned potential's quench, last relaxed in r²SCAN+rVV10 by our DFT code.", "cubic_cell_side_angstrom": 13.125, "positions_angstrom": {"Ga": [[11.64, 6.2, 12.62], [8.65, 7.33, 8.2], [7.54, 10.42, 10.34], [11.77, 11.89, 9.97], [12.9, 1.28, 6.19], [8.62, 4.72, 12.69], [10.62, 10.17, 4.41], [3.41, 10.2, 2.2], [0.71, 4.97, 6.96], [3.82, 10.34, 11.18], [1.81, 6.14, 12.92], [6.34, 10.11, 0.5], [2.33, 10.4, 9.28], [10.61, 10.43, 0.63], [0.44, 8.24, 3.21], [0.43, 9.49, 12.78], [6.1, 4.42, 8.19], [1.36, 1.05, 9.02], [3.84, 5.8, 5.21], [4.65, 4.1, 12.88]], "Ge": [[6.65, 2.54, 9.68], [11.69, 4.02, 3.86], [10.3, 5.65, 7.31], [8.56, 9.09, 0.76], [6.6, 4.33, 4.14], [9.4, 11.05, 6.41], [3.2, 11.3, 7.23], [0.91, 12.91, 4.67], [8.38, 12.44, 11.58], [6.57, 0.82, 5.44], [11.87, 8.13, 4.93], [8.59, 9.77, 3.1], [5.02, 0.59, 9.65], [2.96, 1.01, 3.95], [13.03, 3.04, 1.88], [7.99, 12.97, 7.25], [4.99, 8.15, 7.53], [4.13, 4.06, 6.83], [12.88, 3.77, 10.79], [8.96, 1.26, 1.59], [4.12, 12.7, 11.78], [7.42, 8.12, 4.5], [11.81, 12.25, 3.72], [6.77, 3.18, 12.03], [8.36, 6.03, 3.63], [7.83, 2.16, 3.7], [3.36, 5.18, 2.94], [1.39, 10.79, 5.72], [11.35, 2.12, 11.95], [2.68, 6.98, 8.37], [10.83, 10.38, 8.27], [10.9, 12.77, 1.53], [8.8, 1.6, 8.76], [12.76, 9.28, 6.93], [6.41, 11.88, 8.71], [2.01, 0.82, 12.54], [9.54, 3.34, 7.15], [2.28, 2.98, 2.59], [4.33, 1.78, 5.94], [9.96, 2.53, 4.82], [4.21, 12.42, 2.73], [10.54, 6.07, 4.86], [5.85, 11.79, 4.54], [7.21, 0.94, 13.01], [5.46, 10.53, 6.86], [12.73, 0.95, 0.5], [5.56, 12.5, 0.67], [10.19, 0.53, 10.52], [8.79, 6.61, 1.25], [3.37, 0.53, 7.79]], "S": [[7.57, 4.3, 6.43], [8.26, 8.9, 6.51], [0.92, 8.67, 8.75], [12.45, 1.74, 8.31], [0.16, 4.43, 13.1], [12.29, 5.93, 8.27], [5.88, 9.23, 11.43], [2.27, 9.37, 4.08], [1.89, 6.78, 6.09], [11.05, 6.67, 1.56], [3.36, 2.31, 0.7], [5.19, 8.84, 2.0], [3.51, 5.61, 11.65], [6.47, 6.73, 8.8], [5.22, 5.17, 1.71], [11.73, 10.32, 11.73], [2.34, 4.0, 8.2], [5.17, 7.74, 5.26], [10.08, 3.1, 0.59], [7.79, 11.85, 3.33], [2.63, 9.67, 13.11], [1.77, 2.37, 10.88], [0.91, 12.16, 10.13], [9.4, 8.99, 9.7], [10.82, 0.49, 5.36], [1.91, 6.74, 2.0], [0.3, 7.41, 11.78], [10.14, 5.48, 11.12], [0.32, 3.45, 5.26], [12.75, 9.87, 1.74]]}}, "density": {"method": "The volume that VASP's r²SCAN+rVV10 gave after the learned potential's quench.", "known_error": "It was about 4% under the measured density in 32 chalcogenide glasses and films.", "g_per_cm3": 4.4}, "thermal_conductivity": {"method": "Calculated by the harmonic theory of Allen and Feldman, in r²SCAN+rVV10 without spin, by our plane-wave PAW DFT code. That relaxed the cell's atoms again at its volume, to 0.003 eV/Å, and found its force constants by perturbation theory, at 420 eV and Γ. They were interpolated to 4×4×4 wavevectors, with the long-ranged forces of the Born charges. A mode's diffusivity sums its couplings to the others by the heat flux, and we gave that sum's delta function a Gaussian's standard deviation of 0.63 meV, which is four spacings of the lower half of the modes. The modes have Bose–Einstein statistics, and the structure is frozen at every temperature. Anharmonicity, the long free paths of sound waves, any electrons' heat and a film's interfaces are left out.", "known_error": "It usually reads low, and it failed its check on changes. For about 35 chalcogenide glasses and films at room temperature, it gave a median of about 0.75 of the measured value, and 0.6 to 1.15 for eight in ten. Most bulk selenides read about 0.7, as did Ge₂Sb₂Te₅, the best-measured film, while one laboratory's films and two Te-rich glasses mostly read high. It followed the changes among bulk Ge–Ga–Se glasses, but among like tellurides it did worse than assuming none. Other temperatures are unchecked, and many such glasses soften or crystallise below 600 K.", "at_300_k_w_per_m_k": 0.342, "along_x_y_and_z_at_300_k_w_per_m_k": [0.386, 0.338, 0.302], "by_temperature_w_per_m_k": {"100 K": 0.274, "150 K": 0.311, "200 K": 0.328, "250 K": 0.337, "300 K": 0.342, "400 K": 0.347, "500 K": 0.35, "600 K": 0.352}}, "dielectric_response": {"method": "Perturbation theory in r²SCAN+rVV10 by our DFT code, on one shifted k-point, with the ions' part from the harmonic modes at Γ. One soft mode can dominate that part in a cell.", "known_error": "These weren't checked against measurements, and defect levels in a quenched cell's gap can inflate them. In 99 chalcogenide cells the electronic constant was a median 6% above that of a method in VASP, and the static one 9%. In this cell, the program warned that the k-points may be too few for this response.", "electronic_dielectric_constant": 14.2, "static_dielectric_constant": 19.0, "mean_born_charges_e": {"Ga": 2.31, "Ge": 0.55, "S": -2.45}}, "run_times": ["r²SCAN+rVV10 relaxation, perturbation theory with a field and Allen–Feldman sums in our DFT code (100 atoms): 944 s on 16 vCPUs (AMD EPYC)."]}